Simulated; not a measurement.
{"formula": "Ac3AgCo2O9", "space_group": "Cc", "property": "band gap", "method": {"name": "HSE06, without phonons or spin–orbit coupling, but for the values that name the coupling", "program": "dft", "known_error": "In our tests on 44 magnetic insulators of 3d metals, HSE06 missed the measured gap, mostly an edge of absorption, by 0.7 eV on average, and was usually too wide."}, "notes": ["HSE06's band edges were sought on its k-mesh, at points where the ground state's bands lie at or near their edges, and where its own levels pointed to a narrower gap. So a place that symmetry doesn't fix is usually taken from those bands, and is only rough.", "That is with the moments along c, and is only an estimate, since a magnet's band edges may be other states in the two methods.", "Coordinates of k are in the reciprocal axes of the conventional cell.", "The remaining notes are on the crystal's structure and ground state.", "r²SCAN+U can choose the wrong magnetic order, or give one to a crystal that really has none.", "With a U, an order of the d orbitals can distort a crystal far more than it really does."], "values": {"band_gap_eV": 1.57, "gap_type": "indirect", "valence_top_at": "zone-boundary point k = (0, 0, 0.5)", "conduction_bottom_at": "near k = (0.08, 0.58, −0.5)", "least_direct_gap_eV": 1.62, "least_direct_gap_at": "zone-boundary point k = (0.5, 0.5, −0.5)", "band_gap_with_spin_orbit_eV": 1.56, "sizes_of_the_largest_moments_within_atomic_spheres_μB": {"Co": 2.92, "Ag": 0.68, "O": 0.16}}, "structure": {"cell": {"a": 9.663, "b": 5.681, "c": 13.957, "beta": 91.39}, "sites": [["Ag", "4a", 0, 0.004, 0], ["Co", "4a", 0.1672, 0.4919, 0.6662], ["Co", "4a", 0.3323, 0.0036, 0.3277], ["Ac", "4a", 0.1661, 0.4994, 0.4107], ["Ac", "4a", 0.3356, 0.0119, 0.0843], ["Ac", "4a", 0.498, 0.4906, 0.7487], ["O", "4a", 0.0052, 0.4566, 0.2467], ["O", "4a", 0.0732, 0.2279, 0.6095], ["O", "4a", 0.0981, 0.3067, 0.0666], ["O", "4a", 0.1713, 0.0485, 0.4094], ["O", "4a", 0.2443, 0.2636, 0.7639], ["O", "4a", 0.2591, 0.2416, 0.2302], ["O", "4a", 0.3251, 0.4278, 0.5894], ["O", "4a", 0.4061, 0.2189, 0.9254], ["O", "4a", 0.4206, 0.2578, 0.3922]], "relaxed_in": "r²SCAN+U (U = 2.3 eV on Co)", "starting_structure": "a calculated one from the Alexandria database"}, "ground_state": {"method": "r²SCAN+U", "program": "dft", "energy_above_hull_meV_per_atom": 54, "band_gap_eV": 0.65, "band_gap_with_spin_orbit_eV": 0.64, "magnetic_order": "antiferromagnetic"}, "notes_on_the_results": {"notes": ["The gap with spin–orbit coupling is HSE06's, less the 0.01 eV that the coupling takes from the gap in r²SCAN+U on this structure.", "The remaining notes are on the crystal's structure and ground state.", "The crystal's relaxation began in space group P-3m1 with 15 atoms in the primitive cell, and didn't keep that symmetry."]}, "run_times": {"this_property": ["HSE06 single point with band energies (30 atoms, 12 k-points, bands at 3 k-points, spin-polarised): 94 s on 32 vCPUs (AMD EPYC)."]}}